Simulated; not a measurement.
{"formula": "Ni2Ru3Rh6", "space_group": "P-1", "property": "orbital make-up of the electronic states", "method": {"name": "r²SCAN, with Löwdin's projections of the states", "program": "our DFT code", "known_error": "In our tests on 61 crystals, our DFT code and VASP agreed within 0.05 eV on a centre and 1 point on a share nine times in ten, but another choice of orbitals often changes a share by 10 to 60% of itself, and typically moves a centre by 0.1 eV, or by 0.3 for an early metal's d and 0.7 for a metal's p."}, "notes": ["Our DFT code projects the states on free atoms' orbitals, made orthogonal by Löwdin's method, and our own script averages over energy, so counts and shares are approximate.", "A shell's centre is the mean energy of the middle 80% of its filled states, over all its element's atoms, and its marks are the means around their 10% and 90% points. Its count includes its share of the bonds, so a formally empty shell has one too.", "Energies are from the Fermi level, and states are counted down to −12 eV. A shell may have gaps between its marks, so its centre is a mean and needn't be a level. Weight in a distant band can pull a mark far out, and the centre too.", "Densities of states are of both spins, and are converged to about 5%, except beside narrow peaks and in dips. Those at the Fermi level are averaged over about 0.1 eV, so beside a steep edge they take in its tail.", "The rest of the states lies in shells that aren't named, such as most elements' outer s, or in no orbital, as between the atoms. Most metals' empty p shells aren't projected on, so their neighbours' counts and shares take in part of that weight."], "caution": "The crystal's structure or ground state is in some doubt; see the notes after the results.", "values": {"filled_shells": {"Ni 3d": {"electrons_per_atom": 8.7, "centre_eV": -1.96, "lower_mark_eV": -4.0, "upper_mark_eV": -0.6}, "Ru 4d": {"electrons_per_atom": 7.1, "centre_eV": -3.23, "lower_mark_eV": -5.7, "upper_mark_eV": -0.7}, "Rh 4d": {"electrons_per_atom": 8.2, "centre_eV": -3.21, "lower_mark_eV": -5.6, "upper_mark_eV": -0.8}}, "states_at_the_fermi_level_per_eV_per_atom": 1.16, "mean_states_per_eV_per_atom_in_ranges_from_the_fermi_level": {"−1.5 to 0 eV": 1.38, "−0.3 to 0 eV": 1.2, "0 to 0.3 eV": 1.17, "0 to 1.5 eV": 1.09}, "shares_at_the_fermi_level_percent": {"Rh 4d": 49, "Ru 4d": 26, "Ni 3d": 19, "the rest": 5}, "states_at_the_fermi_level_per_eV_per_atom_of_its_element": {"Ni 3d": 1.21, "Ru 4d": 1.11, "Rh 4d": 1.05}}, "structure": {"cell": {"a": 4.59, "b": 5.931, "c": 5.926, "alpha": 107.55, "beta": 105.12, "gamma": 97.27}, "sites": [["Ni", "2i", 0.3631, 0.271, 0.4502], ["Ru", "1a", 0, 0, 0], ["Ru", "2i", 0.4542, 0.0866, 0.8199], ["Rh", "2i", 0.0991, 0.8238, 0.3666], ["Rh", "2i", 0.1777, 0.6373, 0.7276], ["Rh", "2i", 0.2787, 0.4535, 0.0958]], "relaxed_in": "r²SCAN", "starting_structure": "a calculated one from the Alexandria database"}, "ground_state": {"method": "r²SCAN", "program": "our DFT code", "energy_above_hull_meV_per_atom": 64, "magnetic_order": "antiferromagnetic", "kind_of_order_is_decided_in_this_method": false}, "notes_on_the_results": {"notes": ["Within 1.5 eV of the Fermi level the density of states, per eV and atom and averaged over about 0.1 eV, is highest (1.65) at −1.15 eV. Within 1.5 eV of the Fermi level it is lowest (0.38) at the upper end of that range.", "The remaining notes are on the crystal's structure and ground state.", "The magnetic order is undecided, since the lowest states are too close to rank with confidence. DFT often gives a metal weak moments that the real one lacks, so this one's may not be real."]}, "run_times": {"this_property": ["Our DFT code, r²SCAN single point with density of states (22 atoms, 192 k-points, 1,080-point k-mesh for the density of states, spin-polarised): 16 min on 16 vCPUs (Intel Xeon)."]}}